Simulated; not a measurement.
{"formula": "Ni6IrCu2", "space_group": "C2/m", "property": "relaxed structure and formation energy", "method": {"name": "r²SCAN", "program": "dft", "known_error": "On magnetic metals in our tests, it missed measured formation enthalpies by 0.08 eV per atom and volumes by 2% on average. Its competing phases and elements may have used any of our builds. Put on one zero, their energies agreed within 0.13 meV per atom in nine of ten, but about one magnetic run in fifty ended in another state."}, "notes": ["A learned potential took the relaxation's first steps, and DFT finished it. No distortion of lower symmetry was looked for, except any that an order of spins or orbitals brings, so the crystal may be unstable against one.", "The values with spin–orbit coupling rest on a further run, with no atom moved and the spins started along c. All the others leave it out.", "The hull is built from a list of measured and predicted phases of these elements, in the same method. Most of those were relaxed by a learned potential and then loosely by DFT, which in a few left the potential's cell as it was.", "In our tests the cohesive energies of 22 transition metals missed by 0.4 eV per atom on average, and a compound carries its elements' errors in proportion.", "The states at the Fermi level are averaged over about 0.1 eV.", "A label such as Ni1 counts that element's sites, in the structure's order.", "The formation energy is relative to ferromagnetic fcc Ni, fcc Ir and fcc Cu.", "Our list of phases has no other structure of this formula, so none was compared.", "r²SCAN can give a metal moments that are too large, or that the real one lacks, and can choose the wrong order."], "values": {"formation_energy_eV_per_atom": 0.114, "energy_above_hull_meV_per_atom": 119, "cohesive_energy_eV_per_atom": 4.64, "band_gap_eV": 0.0, "states_at_fermi_level_per_eV_per_atom": 1.09, "unenhanced_sommerfeld_coefficient_mJ_per_K2_per_mol_of_atoms": 2.57, "density_g_per_cm3": 10.84, "volume_Å3_per_atom": 11.43, "magnetic_order": "ferromagnetic", "kind_of_order_is_decided_in_this_method": true, "net_moment_μB_per_formula_unit": 3.94, "formation_energy_with_spin_orbit_eV_per_atom": 0.11, "band_gap_with_spin_orbit_eV": 0.0, "states_at_fermi_level_with_spin_orbit_per_eV_per_atom": 1.12, "dimensions_of_bonding": 3, "is_polar": false, "nearest_neighbours_Å": {"Ni–Cu": 2.38, "Ir–Ir": 2.51}, "neighbours": {"Ni1": "4 Cu (1 at 2.38, 1 at 2.49 and 2 at 2.52 Å) and 7 Ni at 2.48 to 2.65 Å", "Ni2": "2 Cu at 2.50 Å, 7 Ni (5 at 2.51 and 2 at 2.57 Å) and 3 Ir (1 at 2.51 and 2 at 2.52 Å) [cuboctahedron]", "Ni3": "3 Cu (1 at 2.47 and 2 at 2.49 Å), 7 Ni (2 at 2.48 and 5 at 2.51 Å) and 2 Ir at 2.56 Å [cuboctahedron]", "Ir": "2 Ir at 2.51 Å and 10 Ni (2 at 2.51, 4 at 2.52 and 4 at 2.56 Å) [cuboctahedron]", "Cu": "9 Ni at 2.38 to 2.52 Å and 2 Cu at 2.51 Å"}, "shortest_distances_of_other_pairs_Å": {"Ir–Cu": 3.57}, "lowest_mixture_of_other_formulas": [{"formula": "Ni", "share_of_atoms": 0.556}, {"formula": "NiIr", "space_group": "I4_1/amd", "share_of_atoms": 0.222, "formation_energy_eV_per_atom": -0.021, "structure_is_from": "Alexandria"}, {"formula": "Cu", "share_of_atoms": 0.222}], "energy_above_that_mixture_meV_per_atom": 119}, "structure": {"cell": {"a": 8.27, "b": 2.509, "c": 9.953, "beta": 94.91}, "sites": [["Ni", "4i", 0.1329, 0, 0.4345], ["Ni", "4i", 0.2839, 0, 0.1115], ["Ni", "4i", 0.4314, 0, 0.7779], ["Ir", "2a", 0, 0, 0], ["Cu", "4i", 0.1491, 0, 0.6742]], "relaxed_in": "r²SCAN", "before_relaxation": {"source": "a calculated one from the Alexandria database", "space_group": "C2/m", "cell": {"a": 8.341, "b": 2.537, "c": 10.06, "beta": 94.89}, "sites": [["Ni", "4i", 0.1313, 0, 0.4346], ["Ni", "4i", 0.2833, 0, 0.1102], ["Ni", "4i", 0.432, 0, 0.7792], ["Ir", "2a", 0, 0, 0], ["Cu", "4i", 0.1504, 0, 0.6745]]}}, "run_times": {"relaxation_and_ground_state": ["The learned potential PET-OMat, first guess at the structure, which DFT may not use (9 atoms): 7 s on 4 vCPUs (Intel Xeon).", "r²SCAN single point, 2 runs (9 atoms): 13 s (405 k-points, light settings) and 30 s (90 k-points, spin-polarised) on 4 vCPUs.", "r²SCAN single point, 35 runs (spin-polarised): from 9 s (9 atoms, 405 k-points, light settings) to 1.8 min (18 atoms, 200 k-points, light settings) on 16 vCPUs, summing to 19 min.", "r²SCAN relaxation, 6 runs (spin-polarised): from 17 s (9 atoms, 405 k-points, 6 steps) to 50 s (18 atoms, 480 k-points, 4 steps) on 16 vCPUs (AMD EPYC), summing to 3.0 min.", "r²SCAN single point, 10 runs (18 atoms, spin-polarised, light settings): from 2.7 min to 8.2 min (both of those: 200 k-points) on 16 vCPUs, summing to 45 min.", "r²SCAN single point with band energies, 2 runs (9 atoms, 960 k-points, spin-polarised): 25 s (bands at 293 k-points) and 87 s (bands at 292 k-points) on 16 vCPUs.", "r²SCAN single point with density of states (9 atoms, 192 k-points, 1,536-point k-mesh for the density of states, spin-polarised): 24 s on 16 vCPUs (AMD EPYC).", "r²SCAN+SOC single point with density of states (9 atoms, 192 k-points, 1,536-point k-mesh for the density of states): 83 s on 16 vCPUs (Intel Xeon).", "Together these used 19 vCPU-hours."]}}